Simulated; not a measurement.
{"formula": "SnCl2", "space_group": "Pnma", "property": "orbital make-up of the electronic states", "method": {"name": "r²SCAN+rVV10, with Löwdin's projections of the states", "program": "our DFT code", "known_error": "In our tests on 61 crystals, our DFT code and VASP agreed within 0.05 eV on a centre and 1 point on a share nine times in ten, but another choice of orbitals often changes a share by 10 to 60% of itself, and typically moves a centre by 0.1 eV, or by 0.3 for an early metal's d and 0.7 for a metal's p."}, "notes": ["Our DFT code projects the states on free atoms' orbitals, made orthogonal by Löwdin's method, and our own script averages over energy, so counts and shares are approximate.", "A shell's centre is the mean energy of the middle 80% of its filled states, over all its element's atoms, and its marks are the means around their 10% and 90% points. Its count includes its share of the bonds, so a formally empty shell has one too.", "Energies are from the valence-band top, and states are counted down to −17 eV. A shell may have gaps between its marks, so its centre is a mean and needn't be a level. Weight in a distant band can pull a mark far out, and the centre too.", "The shares of the highest filled and the lowest empty state are means over any states that are degenerate with them. Those within 0.3 eV can differ, since a flatter band nearby can outweigh that state.", "The rest of the states lies in shells that aren't named, such as most elements' outer s, or in no orbital, as between the atoms.", "These states are calculated without spin–orbit coupling, which would split Sn 5p.", "The remaining notes are on the crystal's structure and ground state.", "The gap of a halide in r²SCAN+rVV10 is typically 25 to 35% too narrow, by our tests."], "structure": {"cell": {"a": 7.827, "b": 4.316, "c": 9.304}, "sites": [["Sn", "4c", 0.2306, 0.25, 0.0708], ["Cl", "4c", 0.0226, 0.25, 0.8479], ["Cl", "4c", 0.1431, 0.25, 0.4222]], "relaxed_in": "r²SCAN+rVV10", "starting_structure": "a calculated one from the Materials Project"}, "values": {"filled_shells": {"Sn 5s": {"electrons_per_atom": 1.9, "centre_eV": -4.3, "lower_mark_eV": -7.2, "upper_mark_eV": -0.3}, "Sn 5p": {"electrons_per_atom": 1.3, "centre_eV": null, "lower_mark_eV": null, "upper_mark_eV": -1.3}, "Cl 3p": {"electrons_per_atom": 5.4, "centre_eV": -2.38, "lower_mark_eV": -4.5, "upper_mark_eV": -0.8}}, "shares_within_0.3_eV_of_the_valence_band_top_percent": {"Cl 3p": 61, "Sn 5s": 33, "Sn 5p": 5, "the rest": 1}, "shares_within_0.3_eV_of_the_conduction_band_bottom_percent": {"Sn 5p": 77, "Cl 3p": 8, "Sn 5s": 1, "the rest": 14}, "shares_of_the_highest_filled_state_percent": {"Cl 3p": 58, "Sn 5s": 36, "Sn 5p": 5, "the rest": 1}, "shares_of_the_lowest_empty_state_percent": {"Sn 5p": 77, "Cl 3p": 5, "Sn 5s": 2, "the rest": 15}}, "ground_state": {"method": "r²SCAN+rVV10", "program": "our DFT code", "energy_above_hull_meV_per_atom": 0, "magnetic_order": "none"}, "notes_on_the_results": {"notes": ["Part of Sn 5p lies far down, among the s bands, which pull its lower mark down to −14.8 eV, and can pull its centre too, which comes out at −4.66 eV, so neither is given as a value.", "The remaining notes are on the crystal's structure and ground state.", "The crystal's relaxation began in space group P2_1/c with 24 atoms in the primitive cell, and ended within 0.03 Å of the higher symmetry of space group Pnma."]}, "run_times": {"this_property": ["Our DFT code, r²SCAN+rVV10 single point with density of states (12 atoms, 72 k-points, 546-point k-mesh for the density of states): 23 s on 16 vCPUs (AMD EPYC)."]}}